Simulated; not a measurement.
{"formula": "C10H13ClN3O3P", "space_group": "P-1", "property": "electric field gradients and quadrupole couplings", "method": {"name": "r²SCAN+rVV10", "program": "dft", "known_error": "In our tests on 74 crystals, 83 quadrupole couplings of various elements lay typically 10% from the measured ones, and within 25% four times in five, though small ones can be far off."}, "notes": ["The gradients are for atoms at rest. Vzz is the tensor's principal value of largest size. A coupling is the size of eQVzz/h, for the isotope's tabulated quadrupole moment Q (Stone, IAEA, INDC(NDS)-0833, 2021). A site's number counts its element's sites in the structure's order.", "Our tests had no ²H, and no ¹⁴N in a molecule. Where water or a CH₃, NH₃ or NH₄ group turns, a measured coupling is an average, and can be far smaller.", "The remaining notes are on the crystal's structure and ground state.", "In a crystal of molecules, the gap in r²SCAN+rVV10 was typically 35 to 45% narrower than by G₀W₀ in our tests."], "caution": "Some of these results are doubtful; see the notes after them.", "structure": {"cell": {"a": 7.73, "b": 8.013, "c": 10.128, "alpha": 93.02, "beta": 98.45, "gamma": 95.45}, "sites": [["C", "2i", 0.0618, 0.2597, 0.5046], ["C", "2i", 0.1086, 0.8656, 0.1081], ["C", "2i", 0.152, 0.1751, 0.4015], ["C", "2i", 0.1667, 0.6499, 0.9706], ["C", "2i", 0.2403, 0.6595, 0.2054], ["C", "2i", 0.2425, 0.5705, 0.0803], ["C", "2i", 0.3235, 0.422, 0.1077], ["C", "2i", 0.367, 0.4266, 0.2448], ["C", "2i", 0.386, 0.1046, 0.8389], ["C", "2i", 0.4205, 0.0059, 0.7167], ["H", "2i", 0.0542, 0.9854, 0.1145], ["H", "2i", 0.0807, 0.7601, 0.524], ["H", "2i", 0.1011, 0.3949, 0.5134], ["H", "2i", 0.0957, 0.2109, 0.6026], ["H", "2i", 0.1144, 0.22, 0.3022], ["H", "2i", 0.1268, 0.0384, 0.3944], ["H", "2i", 0.2983, 0.959, 0.6513], ["H", "2i", 0.2921, 0.0325, 0.89], ["H", "2i", 0.3345, 0.6046, 0.4052], ["H", "2i", 0.3322, 0.2206, 0.8088], ["H", "2i", 0.3467, 0.3238, 0.0378], ["H", "2i", 0.5054, 0.0793, 0.6593], ["H", "2i", 0.5077, 0.1376, 0.9086], ["P", "2i", 0.4721, 0.2813, 0.3471], ["O", "2i", 0.3415, 0.2146, 0.4425], ["O", "2i", 0.361, 0.6503, 0.5683], ["O", "2i", 0.4896, 0.1383, 0.2389], ["N", "2i", 0.1008, 0.7944, 0.9832], ["N", "2i", 0.1753, 0.8058, 0.222], ["N", "2i", 0.3165, 0.5703, 0.3033], ["Cl", "2i", 0.1589, 0.5599, 0.8104]], "relaxed_in": "r²SCAN+rVV10", "starting_structure": "a measured one from the Crystallography Open Database"}, "values": {"sites": {"C1": {"Vzz_1e21_V_per_m2": 0.79, "asymmetry": 0.28}, "C2": {"Vzz_1e21_V_per_m2": -2.83, "asymmetry": 0.92}, "C3": {"Vzz_1e21_V_per_m2": 5.54, "asymmetry": 0.11}, "C4": {"Vzz_1e21_V_per_m2": -2.9, "asymmetry": 0.12}, "C5": {"Vzz_1e21_V_per_m2": -1.87, "asymmetry": 0.84}, "C6": {"Vzz_1e21_V_per_m2": 1.4, "asymmetry": 0.15}, "C7": {"Vzz_1e21_V_per_m2": 1.66, "asymmetry": 0.61}, "C8": {"Vzz_1e21_V_per_m2": -2.08, "asymmetry": 0.34}, "C9": {"Vzz_1e21_V_per_m2": 0.73, "asymmetry": 0.39}, "C10": {"Vzz_1e21_V_per_m2": 5.39, "asymmetry": 0.11}, "H1": {"Vzz_1e21_V_per_m2": 2.65, "asymmetry": 0.1, "isotope": "2H", "quadrupole_coupling_size_MHz": 0.183, "highest_NQR_line_MHz": 0.142}, "H2": {"Vzz_1e21_V_per_m2": 2.75, "asymmetry": 0.03, "isotope": "2H", "quadrupole_coupling_size_MHz": 0.19, "highest_NQR_line_MHz": 0.144}, "H3": {"Vzz_1e21_V_per_m2": 2.76, "asymmetry": 0.04, "isotope": "2H", "quadrupole_coupling_size_MHz": 0.191, "highest_NQR_line_MHz": 0.145}, "H4": {"Vzz_1e21_V_per_m2": 2.82, "asymmetry": 0.03, "isotope": "2H", "quadrupole_coupling_size_MHz": 0.195, "highest_NQR_line_MHz": 0.148}, "H5": {"Vzz_1e21_V_per_m2": 2.6, "asymmetry": 0.1, "isotope": "2H", "quadrupole_coupling_size_MHz": 0.18, "highest_NQR_line_MHz": 0.139}, "H6": {"Vzz_1e21_V_per_m2": 2.64, "asymmetry": 0.08, "isotope": "2H", "quadrupole_coupling_size_MHz": 0.183, "highest_NQR_line_MHz": 0.141}, "H7": {"Vzz_1e21_V_per_m2": 2.68, "asymmetry": 0.08, "isotope": "2H", "quadrupole_coupling_size_MHz": 0.185, "highest_NQR_line_MHz": 0.143}, "H8": {"Vzz_1e21_V_per_m2": 2.75, "asymmetry": 0.03, "isotope": "2H", "quadrupole_coupling_size_MHz": 0.19, "highest_NQR_line_MHz": 0.144}, "H9": {"Vzz_1e21_V_per_m2": 2.4, "asymmetry": 0.19, "isotope": "2H", "quadrupole_coupling_size_MHz": 0.166, "highest_NQR_line_MHz": 0.132}, "H10": {"Vzz_1e21_V_per_m2": 2.77, "asymmetry": 0.04, "isotope": "2H", "quadrupole_coupling_size_MHz": 0.191, "highest_NQR_line_MHz": 0.145}, "H11": {"Vzz_1e21_V_per_m2": 3.01, "asymmetry": 0.06, "isotope": "2H", "quadrupole_coupling_size_MHz": 0.208, "highest_NQR_line_MHz": 0.159}, "H12": {"Vzz_1e21_V_per_m2": 2.68, "asymmetry": 0.08, "isotope": "2H", "quadrupole_coupling_size_MHz": 0.185, "highest_NQR_line_MHz": 0.142}, "H13": {"Vzz_1e21_V_per_m2": 2.81, "asymmetry": 0.03, "isotope": "2H", "quadrupole_coupling_size_MHz": 0.194, "highest_NQR_line_MHz": 0.147}, "P": {"Vzz_1e21_V_per_m2": -4.83, "asymmetry": 0.75}, "O1": {"Vzz_1e21_V_per_m2": 15.1, "asymmetry": 0.55, "isotope": "17O", "quadrupole_coupling_size_MHz": 9.38, "highest_NQR_line_MHz": 2.67}, "O2": {"Vzz_1e21_V_per_m2": 7.5, "asymmetry": 0.14, "isotope": "17O", "quadrupole_coupling_size_MHz": 4.64, "highest_NQR_line_MHz": 1.39}, "O3": {"Vzz_1e21_V_per_m2": 14.9, "asymmetry": 0.71, "isotope": "17O", "quadrupole_coupling_size_MHz": 9.21, "highest_NQR_line_MHz": 2.56}, "N1": {"Vzz_1e21_V_per_m2": -8.66, "asymmetry": 0.0, "isotope": "14N", "quadrupole_coupling_size_MHz": 4.28, "highest_NQR_line_MHz": 3.21}, "N2": {"Vzz_1e21_V_per_m2": -8.59, "asymmetry": 0.11, "isotope": "14N", "quadrupole_coupling_size_MHz": 4.25, "highest_NQR_line_MHz": 3.3}, "N3": {"Vzz_1e21_V_per_m2": -4.87, "asymmetry": 0.73, "isotope": "14N", "quadrupole_coupling_size_MHz": 2.41, "highest_NQR_line_MHz": 2.24}, "Cl": {"Vzz_1e21_V_per_m2": 33.8, "asymmetry": 0.18, "Vzz_axis": "towards a neighbouring C", "isotope": "35Cl", "quadrupole_coupling_size_MHz": 66.8, "highest_NQR_line_MHz": 33.6}}}, "ground_state": {"method": "r²SCAN+rVV10", "program": "dft", "energy_above_hull_meV_per_atom": 268, "magnetic_order": "none"}, "notes_on_the_results": {"notes": ["By Löwdin's projections, Cl's p orbital along the axis of Vzz holds 1.27 electrons, and the two across it 1.92 each on average. These counts move charge from anions to cations, so they compare only between sites with like neighbours, and to about 0.03 electron. In our tests such counts followed large changes of a gradient, but not always those of about 10%.", "Where the asymmetry is near 1, Vzz's sign and axis say little.", "The remaining notes are on the crystal's structure and ground state.", "Its volume ends 7% smaller than in the measured structure from which it began. The calculation leaves out thermal and zero-point expansion."]}, "run_times": {"this_property": ["r²SCAN+rVV10 single point with electric field gradients (62 atoms, 72 k-points): 49 s on 16 vCPUs (Intel Xeon).", "r²SCAN+rVV10 single point (62 atoms, 72 k-points): 57 s on 16 vCPUs (Intel Xeon).", "Together these used 28 vCPU-minutes."]}}